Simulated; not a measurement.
{"formula": "C22H22CoN4O6", "space_group": "P-1", "property": "band gap and magnetic moments under pressure", "method": {"name": "r²SCAN+rVV10, from cells of slightly less and more volume with the shape and atoms relaxed, at 0 K", "program": "dft", "known_error": "In our tests of r²SCAN on nine mostly stiff crystals without moments, the gap's dE/d ln V was on average 1.0 eV from the measured one and its dE/dP 7 meV per GPa, though a soft crystal's error per GPa can be many times that, and those tests say nothing of a magnet's slopes."}, "notes": ["Its molecules, chains or layers are only weakly bound to one another, so the modulus, and any slope per GPa, is rough.", "The remaining notes are on the crystal's structure and ground state.", "Without a U, the gap in r²SCAN+rVV10 of a compound with moments on an open d shell can be several times too narrow.", "r²SCAN+rVV10 can choose the wrong magnetic order, or give one to a crystal that really has none."], "caution": "Some of these results are doubtful; see the notes after them.", "structure": {"cell": {"a": 6.606, "b": 8.459, "c": 9.787, "alpha": 96.05, "beta": 94.95, "gamma": 93.97}, "sites": [["N", "2i", 0.0124, 0.5373, 0.5663], ["N", "2i", 0.1, 0.7668, 0.9591], ["H", "2i", 0.0121, 0.7574, 0.7517], ["H", "2i", 0.1536, 0.8927, 0.4026], ["H", "2i", 0.195, 0.7547, 0.1638], ["H", "2i", 0.1835, 0.2682, 0.5124], ["H", "2i", 0.1781, 0.2259, 0.6868], ["H", "2i", 0.2995, 0.3514, 0.8828], ["H", "2i", 0.2922, 0.8276, 0.6327], ["H", "2i", 0.3347, -0.0042, 0.8716], ["H", "2i", 0.3305, 0.4873, 0.1213], ["H", "2i", 0.3516, 0.1202, 1.0015], ["H", "2i", 0.3889, 0.336, 0.6385], ["Co", "1a", 0, 0, 0], ["C", "2i", 0.0843, 0.6941, 0.8306], ["C", "2i", 0.1245, 0.4666, 0.6529], ["C", "2i", 0.1535, 0.5439, 0.796], ["C", "2i", 0.188, 0.6923, 0.0608], ["C", "2i", 0.2463, 0.4691, 0.9026], ["C", "2i", 0.263, 0.5445, 0.0364], ["C", "2i", 0.2229, 0.3152, 0.6196], ["C", "2i", 0.3055, 0.9385, 0.4457], ["C", "2i", 0.3418, 0.0708, 0.2305], ["C", "2i", 0.382, 0.9036, 0.5744], ["C", "2i", 0.4231, 0.0349, 0.3704], ["O", "2i", 0.1565, 0.0272, 0.1928], ["O", "2i", 0.2645, 0.0844, 0.9133], ["O", "2i", 0.4625, 0.1396, 0.1581]], "relaxed_in": "r²SCAN+rVV10", "starting_structure": "a measured one from the Crystallography Open Database"}, "values": {"gap_slope_with_pressure_meV_per_GPa": -54.0, "gap_slope_with_log_volume_eV": 0.68, "least_direct_gap_slope_with_log_volume_eV": null, "log_moment_slope_with_log_volume": -0.02, "hydrostatic_bulk_modulus_GPa": 12.6}, "ground_state": {"method": "r²SCAN+rVV10", "program": "dft", "energy_above_hull_meV_per_atom": 194, "band_gap_eV": 1.47, "magnetic_order": "ferromagnetic", "kind_of_order_is_decided_in_this_method": false}, "notes_on_the_results": {"notes": ["With 2% less and more volume (steps of 0.02 in ln V), and the shape and atoms relaxed, in the same magnetic order, the pressure changes by +0.27 and −0.23 GPa, which is a bulk modulus of 12.6 GPa. Each 1% of volume changes a by 0.37%, b by 0.35% and c by 0.30%, and the angles too.", "The r²SCAN+rVV10 gap changes by −14 meV when squeezed and by +13 meV when stretched, so dE/d ln V is 0.68 eV and dE/dP is −54.0 meV per GPa.", "The least direct gap changes by −14 meV when squeezed and by −3 meV when stretched. Those make no single slope. The squeezed side alone gives a dE/d ln V of 0.68 eV and the stretched side −0.15, and neither counts as a result.", "The integral of the spin density's size, which is 0.06 μB per atom, changes by +0.03% when squeezed and by −0.04% when stretched, so d ln m/d ln V is −0.02. The net moment doesn't change.", "A slope of under 1 eV in the volume is within the method's error, so even its sign is unsure.", "The remaining notes are on the crystal's structure and ground state.", "Its volume ends 6% smaller than in the measured structure from which it began. The calculation leaves out thermal and zero-point expansion.", "The magnetic order is undecided, since the lowest states are too close to rank with confidence.", "The gap depends on the order: in r²SCAN+rVV10 and on the same k-points, another state, with opposed spins and no net moment, has a gap that is 0.06 eV wider."]}, "run_times": {"this_property": ["r²SCAN+rVV10 relaxation in a fixed cell, 11 runs (55 atoms, 72 k-points, spin-polarised): from 50 s (1 step) to 3.9 min (9 steps) on 16 vCPUs (AMD EPYC), summing to 31 min.", "r²SCAN+rVV10 single point with band energies, 3 runs (55 atoms, 72 k-points, bands at 38 k-points, spin-polarised): 54 to 62 s each on 16 vCPUs (AMD EPYC), summing to 2.9 min.", "Together these used 9.0 vCPU-hours."]}}